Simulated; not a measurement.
{"formula": "Mg3HgSe4", "space_group": "P-43m", "property": "second-order optical susceptibility", "method": {"name": "r²SCAN perturbation theory to third order, for the electrons at low frequency with the ions held, on the structure from r²SCAN+rVV10", "program": "The DFT code, with our own scripts for the figures over directions", "known_error": "In our tests on 17 crystals with gaps over 1.5 eV in r²SCAN, a main entry was typically 15% from the one measured with infrared light and at worst 3 times it, in NaNO₂, and small entries were far rougher."}, "notes": ["The response has local fields but no excitons, and keeps r²SCAN's own gap, which is about 1.9 eV on its k-mesh, though a mesh can miss the band edges.", "d is half of χ⁽²⁾, in Voigt's notation with x, y and z along a, b and c. Symmetry, and Kleinman's at low frequency, gives the entries that aren't listed, and all change sign in the inverted crystal.", "A powder's d is Kurtz and Perry's root mean square over orientations, which ignores phase matching. The largest d is a size, without its sign.", "A direction in square brackets is a lattice vector's.", "The tests that give the known error had no compound of Hg.", "The values leave out spin–orbit coupling.", "The remaining notes are on the crystal's structure and ground state.", "The gap in r²SCAN+rVV10 is typically 20 to 30% too narrow, by our tests.", "With spin–orbit coupling a gap in r²SCAN+rVV10 is usually too narrow, so it needn't be nearer the real one than the gap without."], "structure": {"cell": {"a": 5.979}, "sites": [["Mg", "3c", 0, 0.5, 0.5], ["Hg", "1a", 0, 0, 0], ["Se", "4e", 0.2575, 0.2575, 0.2575]], "relaxed_in": "r²SCAN+rVV10", "starting_structure": "a calculated one, made by putting other elements into a structure from the Materials Project or the Crystallography Open Database and relaxing it with the learned potential PET-OMat"}, "values": {"powder_d_pm_per_V": 12.7, "largest_d_with_pump_and_harmonic_polarised_alike_pm_per_V": 17.4, "light_polarised_for_that_d": "along [111]", "d_pm_per_V": {"d14": 15.0}, "refractive_index": 2.31, "miller_ratio_pm_per_V": 0.156}, "ground_state": {"method": "r²SCAN+rVV10", "program": "dft", "energy_above_hull_meV_per_atom": 31, "magnetic_order": "none"}, "notes_on_the_results": {"notes": ["Miller's ratio is the powder's d over the cube of the mean linear susceptibility. The run bounds its own numerical error at 0.05 pm/V in an entry of d."]}, "run_times": {"this_property": ["r²SCAN DFPT Raman tensors and χ⁽²⁾ with their ground state (8 atoms, 4×4×4 k-mesh, 6×6×6 k-mesh for the density and further k-points of its own for the field's response): 43 s on 16 vCPUs (AMD EPYC)."]}}